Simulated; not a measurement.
{"formula": "C7H13N3O3", "space_group": "P2_1", "property": "band gap", "method": {"name": "HSE06, without phonons or spin–orbit coupling, but for the values that name the coupling", "program": "dft", "known_error": "In our tests on crystals of molecules or rare-gas atoms, HSE06's gap was 2 to 4.6 eV narrower than our G₀W₀'s and 3.8 narrower than one measured band gap, though 0.3 above one edge of absorption."}, "notes": ["Coordinates of k are in the reciprocal axes of the conventional cell."], "values": {"band_gap_eV": 6.32, "gap_type": "indirect, but nearly direct", "valence_top_at": "zone-boundary point k = (0, 0, 0.5)", "conduction_bottom_at": "Γ", "least_direct_gap_eV": 6.34, "least_direct_gap_at": "zone-boundary point k = (0, 0, 0.5)", "band_gap_with_spin_orbit_eV": 6.32}, "structure": {"cell": {"a": 7.97, "b": 5.016, "c": 10.943, "beta": 96.65}, "sites": [["C", "2a", 0.0437, 0, 0.1448], ["C", "2a", 0.1148, 0.5505, 0.7929], ["C", "2a", 0.2453, 0.1248, 0.5347], ["C", "2a", 0.2497, 0.3483, 0.629], ["C", "2a", 0.2723, 0.4034, 0.36], ["C", "2a", 0.2722, 0.5246, 0.8868], ["C", "2a", 0.3671, 0.4785, 0.2544], ["H", "2a", 0.0378, 0.8027, 0.1024], ["H", "2a", 0.0173, 0.2347, 0.6741], ["H", "2a", 0.0585, 0.1488, 0.0744], ["H", "2a", 0.1143, 0.0693, 0.5051], ["H", "2a", 0.1553, 0.0056, 0.2126], ["H", "2a", 0.1113, 0.7525, 0.7543], ["H", "2a", 0.2793, 0.4878, 0.1704], ["H", "2a", 0.3079, -0.0501, 0.5789], ["H", "2a", 0.2935, 0.9331, 0.9057], ["H", "2a", 0.4203, 0.6781, 0.2707], ["H", "2a", 0.4403, 0.1041, 0.4144], ["H", "2a", 0.4426, 0.7484, 0.9964], ["H", "2a", 0.4683, 0.3392, 0.2418], ["O", "2a", 0.1429, 0.5231, 0.3823], ["O", "2a", 0.331, 0.3022, 0.9171], ["O", "2a", 0.3693, 0.5063, 0.647], ["N", "2a", 0.1197, 0.357, 0.6955], ["N", "2a", 0.3319, 0.1992, 0.4312], ["N", "2a", 0.3335, 0.7505, 0.9373]], "relaxed_in": "r²SCAN+rVV10", "starting_structure": "a measured one from the Crystallography Open Database"}, "ground_state": {"method": "r²SCAN+rVV10", "program": "dft", "energy_above_hull_meV_per_atom": 102, "band_gap_eV": 5.09, "magnetic_order": "none"}, "notes_on_the_results": {"notes": ["At their nearest, the two edges' k-points lie 0.29 Å⁻¹ apart.", "Spin–orbit coupling doesn't change the gap in r²SCAN on this structure, and so is taken not to change HSE06's.", "The remaining notes are on the crystal's structure and ground state.", "Its volume ends 6% smaller than in the measured structure from which it began. The calculation leaves out thermal and zero-point expansion."]}, "run_times": {"this_property": ["HSE06 single point with band energies (52 atoms, 18 k-points, bands at 6 k-points): 40 s on 16 vCPUs (Intel Xeon).", "r²SCAN single point, 2 runs (52 atoms): 13 s (24 k-points) and 23 s (96 k-points) on 16 vCPUs (Intel Xeon).", "r²SCAN single point with band energies, 2 runs (52 atoms, 24 k-points): 21 s (bands at 20 k-points) and 47 s (bands at 73 k-points) on 16 vCPUs (Intel Xeon).", "r²SCAN+SOC single point with band energies (52 atoms, 24 k-points, with a search for the band edges over many further k-points): 3.3 min on 16 vCPUs (Intel Xeon).", "Together these used 91 vCPU-minutes.", "Of these, the runs added for a study of the band edges with spin–orbit coupling (methods run: r²SCAN, r²SCAN+SOC) used 80 vCPU-minutes.", "A calculation may also rest on runs that weren't added for it."]}}